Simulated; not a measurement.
{"formula": "Tl2Mo9S11", "space_group": "R-3", "property": "magnetic ground state among collinear orders", "method": {"name": "r²SCAN", "program": "dft", "known_error": "On metals with no moment on V to Ni or in an f shell in our tests, it told rightly whether a magnet has a net moment or is an antiferromagnet in 4 of 7, gave moments to 7 of 18 that have no magnetic order, and made weak magnets' moments several times too large. Its competing phases and elements may have used any of our builds. Put on one zero, their energies agreed within 0.13 meV per atom in nine of ten, but about one magnetic run in fifty ended in another state."}, "notes": ["The moments are spins alone, and a site's is that within a sphere whose radius is about 0.4 of its atom's shortest bond.", "A label such as Mo2 counts that element's sites, in the structure's order.", "The values with spin–orbit coupling rest on a further run, with no atom moved and the spins started along c. All the others leave it out."], "caution": "Some of these results are doubtful; see the notes after them.", "values": {"magnetic_order": "ferromagnetic", "kind_of_order_is_decided_in_this_method": false, "net_moment_μB_per_formula_unit": 1.22, "magnetisation_T": 0.031, "site_moments_μB": {"Mo2": 0.03, "Mo3": 0.18, "S1": 0.04}, "spin_polarisation_at_fermi_level_percent": -25, "with_spin_orbit": {"sizes_of_spin_moments_μB": {"Mo": {"from": 0.01, "to": 0.17}}, "net_spin_moment_μB_per_formula_unit": 1.14}, "without_it_on_the_same_k_points": {"sizes_of_spin_moments_μB": {"Mo": {"from": 0.01, "to": 0.18}}, "net_spin_moment_μB_per_formula_unit": 1.2}, "list_of_orders": [{"order": "parallel spins", "energy_meV_per_magnetic_atom": 0}, {"order": "spins opposed in none of the Mo3–Mo3 pairs at 2.67 Å and all at 10.10 Å", "energy_meV_per_magnetic_atom": 0.1}, {"order": "spins opposed in all of the Mo3–Mo3 pairs at 2.67 Å and half at 10.10 Å (0.2 μB on only 1/3 of the Mo)", "energy_meV_per_magnetic_atom": 7.6}, {"order": "spins opposed in all of the Mo3–Mo3 pairs at 2.67 Å and none at 10.10 Å (0.2 μB on only 2/3 of the Mo)", "energy_meV_per_magnetic_atom": 9.1}]}, "structure": {"cell": {"a": 9.408, "c": 35.406}, "sites": [["Tl", "6c", 0, 0, 0.1673], ["Tl", "6c", 0, 0, 0.2697], ["Mo", "18f", 0.0095, 0.8414, 0.4693], ["Mo", "18f", 0.0128, 0.8462, 0.5949], ["Mo", "18f", 0.0117, 0.8423, 0.032], ["S", "6c", 0, 0, 0.0844], ["S", "6c", 0, 0, 0.3527], ["S", "18f", 0.019, 0.6401, 0.6399], ["S", "18f", 0.0189, 0.6421, 0.0777], ["S", "18f", 0.0203, 0.6492, 0.199]], "relaxed_in": "r²SCAN", "starting_structure": "a measured one from the Crystallography Open Database"}, "ground_state": {"method": "r²SCAN", "program": "dft", "energy_above_hull_meV_per_atom": 8}, "notes_on_the_results": {"notes": ["By their coarse meshes of k-points, the list's energies can be several meV off.", "The polarisation is averaged over about 0.1 eV, and is negative since it favours the minority spin.", "The magnetic order is undecided, since the lowest states are too close to rank with confidence. One of them has opposed spins and no net moment, and the values are for another. DFT often gives a metal weak moments that the real one lacks, so this one's may not be real.", "This is the lowest state found from 14 collinear starts. The list's distances and energies, per magnetic atom, are from rougher runs with fewer k-points, on the structure relaxed from parallel spins. With the full k-points, and relaxed only where that promised a gain, the best other state lies within 0.1 meV per magnetic atom of it. The list leaves out further states, from +9.1 up. The atoms that count as magnetic here are 1/3 of the Mo.", "The ground state's Fermi level lies about 0.4 eV below a gap of about 1.0 eV, with 6 holes between them for every 44 atoms. It isn't a half-metal: the majority spin has a gap of 1.06 eV, but the Fermi level lies 0.27 eV below it."]}}